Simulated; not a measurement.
{"formula": "Zn2TeSe", "space_group": "Cm", "property": "point defect", "of": {"defect": "interstitial Se"}, "method": {"name": "r²SCAN+rVV10 supercell at one k-point, searched from several starting structures in PBEsol, corrected for its size, and set against HSE06's band edges", "program": "VASP 6.6.1, with our DFT code for the band edges and the permittivity, and pydefect 0.10.1 for the correction", "known_error": "This sort of defect wasn't checked systematically, but donors' levels deeper than 0.1 eV were 0.4 eV from measured ones on average, and anion vacancies' 0.6 eV; formation energies were 0.5 eV off for Schottky and Frenkel pairs, nearly all in halides, and a like calculation of neutral oxygen vacancies was 0.8 eV off."}, "notes": ["Charges from +2 to −2 were calculated, in a supercell of 48 atoms whose images lie 11.0 Å apart. There, at one mean-value k-point, away from Γ, VASP relaxed 17 defect structures with PBEsol, and then, with r²SCAN+rVV10, the best at each charge that the defect held. A relaxation stops, often at its first step in the second functional, once it is predicted to gain under 4 meV more in the first or 8 meV in the second, and that gain is counted. One that runs out of steps may have up to 50 meV left. The size correction (after Kumagai and Oba) uses a static permittivity of 9.9 to 10.1 by axis.", "The remaining notes are on the crystal's structure and ground state.", "The gap in r²SCAN+rVV10 is typically 20 to 30% too narrow, by our tests.", "With spin–orbit coupling a gap in r²SCAN+rVV10 is usually too narrow, so it needn't be nearer the real one than the gap without."], "caution": "Some of these results are doubtful; see the notes after them.", "structure": {"cell": {"a": 13.736, "b": 4.154, "c": 7.17, "beta": 100.22}, "sites": [["Zn", "2a", 0, 0, 0], ["Zn", "2a", 0.2363, 0, 0.7482], ["Zn", "2a", 0.4827, 0, 0.4668], ["Zn", "2a", 0.7463, 0, 0.2215], ["Te", "2a", 0.4301, 0, 0.8009], ["Te", "2a", 0.6761, 0, 0.54], ["Se", "2a", 0.1819, 0, 0.0543], ["Se", "2a", 0.9276, 0, 0.2906]], "relaxed_in": "r²SCAN+rVV10", "starting_structure": "a calculated one from the Alexandria database"}, "values": {"host_band_gap_eV": 2.1, "stable_charges": [2, 0, -2], "transition_levels": [{"charges": "+2/0", "above_valence_band_eV": 0.22, "below_conduction_band_eV": 1.89}, {"charges": "0/-2", "above_valence_band_eV": 2.09, "below_conduction_band_eV": 0.02}], "formation_energy_with_fermi_level_at_valence_band_top_eV": {"+2": 2.31, "+1": 2.65, "0": 2.74, "-1": 5.01, "-2": 6.92}, "formation_energy_with_fermi_level_in_mid_gap_eV": 2.74, "growth_for_these_energies": {"favours_the_defect": "most", "chemical_potentials_from_elements_at_0_K_eV": {"Se": -0.59}, "in_equilibrium_with": ["the phases into which the crystal would decompose, in its place", "elemental Te", "solid ZnSe from the Materials Project", "solid ZnTe from the Materials Project"]}, "opposite_growth": {"chemical_potentials_from_elements_at_0_K_eV": {"Se": -1.66}, "in_equilibrium_with": ["the phases into which the crystal would decompose, in its place", "elemental Zn", "solid ZnSe from the Materials Project"], "adds_to_formation_energy_eV": 1.07}, "capture_of_a_carrier": {"charge_before": 2, "captures": "electron", "zero_phonon_line_eV": 1.76, "relaxation_energy_eV": 0.62, "mean_phonon_energy_meV": null, "huang_rhys_factor": null, "classical_barrier_to_nonradiative_capture_eV": null, "emission_peak_if_radiative_eV": 1.15, "emission_width_at_300_K_eV": 0.42}}, "ground_state": {"method": "r²SCAN+rVV10", "program": "our DFT code", "energy_above_hull_meV_per_atom": 18, "magnetic_order": "none"}, "notes_on_the_results": {"notes": ["Aligned by the mean electrostatic potential, HSE06's valence-band top lies 0.27 eV below r²SCAN+rVV10's, and its conduction-band bottom 0.24 eV above r²SCAN+rVV10's, whose gap is 1.59 eV with the supercell's settings. These values leave out spin–orbit coupling, which narrows the ground state's gap by 0.17 eV. Unless it is said below, a deep level stays put while those edges move, so its depth changes by that edge's shift.", "The level (+2/0) takes more than one electron at once (negative U), and there the charge +1 lies 0.12 eV higher. The level (0/−2) takes more than one electron at once (negative U), and there the charge −1 lies 0.18 eV higher.", "At a charge of −2, it has 4 Zn at 2.37 to 2.40 Å. At a charge of 0, it has 2 Zn at 2.35 to 2.58 Å and 1 Se at 2.38 Å, and one Se atom has moved 1.1 Å away from it. At a charge of +2, it has 1 Zn at 2.38 Å and 2 Te at 2.58 Å, and one Zn atom has moved 1.1 Å away from it.", "These energies put the crystal 18 meV per atom above its competing phases of other formulas, which is within the functional's error, so it is taken as level with them, which narrows the chemical potentials' range or fixes them. From its element at 0 K, whatever else that would form, it costs 0.59 eV less.", "At a charge of +2 the defect can capture an electron from the conduction-band bottom, which frees 1.76 eV. The atoms then rearrange, by 61.8 amu^½ Å in mass-weighted distance, and give 0.62 eV to phonons, so the emission peaks at 1.15 eV. Of that relaxation, 0.08 eV is the correction for the cell's size, mostly for the ions' polarisation beyond it. The motion and its forces are only those within the cell. An atom moves by 1.5 Å or more, so that distance is too long if a like site lies nearer. By the forces that set off that motion, the phonons' mean energy is 13 meV, and so the Huang–Rhys factor is 48. That makes the band 0.21 eV wide at half its height in the cold, and 0.42 eV at 300 K. The two states' parabolas cross 0.53 eV up, which is the classical barrier to capture without light. Any error in HSE06's gap passes into these energies. This capture is at the level (+2/+1), 0.34 eV above the valence-band top and 1.76 eV below the conduction-band bottom. That isn't among the levels above, since the state at a charge of +1 misses being stable by 0.12 eV where it comes nearest. In that state, with one unpaired electron and 50% of the atoms' spin on two Se, it has 1 Se at 2.33 Å and 2 Zn at 2.39 to 2.67 Å, and one Se atom has moved 1.1 Å away from it. One pair of parabolas doesn't describe so long a move, so the phonons' energy, the Huang–Rhys factor and the barrier can't be trusted. In our tests in GaN, this method's emission peaks were 0.15 to 0.9 eV too low.", "That near the valence-band top, and at so high a charge, (+2/0) may not lie in the gap at all, given the error of the correction for the cell's size. That near the conduction-band bottom, and at so high a charge, (0/−2) may not lie in the gap at all, given the error of the correction for the cell's size.", "The level (+2/0) lies inside r²SCAN's own valence band, and would leave the gap if it moved with that edge to HSE06's. The level (0/−2) lies inside r²SCAN's own conduction band, and would leave the gap if it moved with that edge to HSE06's. Each charge's spin was chosen at a k-point that splits degenerate levels, and in PBEsol unless another came close there, so a higher one may be the true one. Only its likeliest places were calculated, so a lower one may have been missed. Only the nearest neighbours are listed, so longer bonds may be left out.", "Another form of this crystal is 4 meV per atom lower, so this one may be unstable to a distortion that this supercell can't hold."]}, "run_times": {"this_property": ["Our DFT code, r²SCAN single point, 2 runs (8 atoms): 9 s (60 k-points) and 20 s (192 k-points) on 4 vCPUs (AMD EPYC).", "Our DFT code, r²SCAN single point with band energies, 4 runs (8 atoms): from 11 s (60 k-points, bands at 15 k-points) to 27 s (60 k-points, bands at 108 k-points) on 4 vCPUs (AMD EPYC), summing to 63 s.", "Our DFT code, HSE06 single point with band energies (8 atoms, 64 k-points, bands at 1 k-point): 72 s on 16 vCPUs (AMD EPYC).", "Our DFT code, r²SCAN DFPT Γ-point phonons, permittivity and Born charges with their ground state (8 atoms, 80 k-points, 480-point k-mesh for the density and further k-points of its own for the field's response): 2.2 min on 16 vCPUs (AMD EPYC).", "pydefect, finite-size charge corrections, 23 runs: 2 to 3 s each on 4 vCPUs, summing to 49 s.", "Its runs, timed or not, include those on the perfect crystal, and any on an element, but not those behind its hull of competing phases."]}}